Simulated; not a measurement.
{"material": "amorphous SiO₂/largely crystalline HfO₂ with an oxide layer of 75% Nb and 25% B", "family": "dipole layers between amorphous silica and largely crystalline hafnia", "design": {"dopant": "Nb", "codopant": "B", "share": 25}, "added_cations_1e14_per_cm2": {"B": 1.81, "Nb": 5.44}, "method": "Learned potentials made this structure. NEP89 quenched the two films, and PET-MAD relaxed them, and then, with every mass set to 25 u, melted the middle of the stack at 5000 K, held it at 3200 K for 4.5 ps, cooled it to 1400 K in 9 ps and then to 100 K, and relaxed it. r²SCAN at 500 eV (PAW, Γ point, dipole correction) then relaxed it for up to 12 steps, towards 0.12 eV/Å. Atoms tagged 0 stayed where the potentials put them, and those tagged 2 moved as one body. The undoped stacks' and crystalline oxides' values were calculated beforehand in the DFT code, with the same PAW files. A threshold shift is the vacuum step of a blank, which is the same stack with a layer of HfO₂, less this stack's.", "check_against_measurements": "This method missed its check: for six elements, differences between mean shifts were 0.32 V off, where 0.25 was allowed and predicting no change gives 0.44. That supports a large change's direction, and not its size. The other quantities are unchecked. No measured shift was compared for B. No measured shift was compared for Nb.", "limits": "There is no silicon channel, gate metal or fixed charge, and the layer was put at the interface by hand. The potentials have no explicit long-range electrostatics. PET-MAD's energies favour large dipoles more than r²SCAN's do, so it probably exaggerates differences between layers. The slab's free faces can set its gap. The melt's height is fixed by an assumed volume for each oxide, which the added thickness mostly repeats.", "note": "This is one small glass. Its step scatters from glass to glass by 0.6 to 1.2 V, depending on the layer, so only the mean of many is a prediction. A state's shares are as the DFT code divides it among the atoms, and another division would give other shares.", "zero_of_the_shifts": "The blank only adds HfO₂ to HfO₂, which should shift nothing, yet its vacuum step lies 0.26 ± 0.05 V from that of the stack with no layer, for an unknown cause. So the zero of these shifts is unsure by about that much, and those from the blank were mostly more negative than the measured ones. This layer's mean shift is negative from the blank and positive from the stack with no layer, so the calculation doesn't show which way it moves a threshold.", "threshold_shift_of_all_cells_V": {"mean": -0.247, "standard_error": 0.063, "cells": 122, "mean_from_the_stack_with_no_layer": 0.011}, "r2SCAN": {"vacuum_step_hafnia_less_silica_eV": -0.931, "slab_gap_eV": 2.889, "highest_filled_state_shares": {"O": 0.95, "Si": 0.0, "Hf": 0.04, "Nb": 0.0, "B": 0.0}, "lowest_empty_state_shares": {"O": 0.37, "Si": 0.01, "Hf": 0.02, "Nb": 0.59, "B": 0.01}, "threshold_shift_V": -0.91, "largest_force_left_eV_per_angstrom": 0.114, "dopants": {"B": {"effective_coordination_number": 2.98, "oxygen_bond_angstrom": 1.367, "share_of_its_oxygens_on_Si": 0.33, "share_of_its_oxygens_on_Hf": 0.17}, "Nb": {"effective_coordination_number": 4.81, "oxygen_bond_angstrom": 1.92, "share_of_its_oxygens_on_Si": 0.33, "share_of_its_oxygens_on_Hf": 0.38}}, "Si_O_Si_bridges": 42, "oxygens_on_one_Si": 12, "O_O_bonds": 0}, "structure_from_the_learned_potentials": {"cell_angstrom": [10.5, 10.5, 30.0], "elements": "O Si O Si O O Si Si O Si O Si O O O O Si O O O O Si Si O O O Si O O O O O Si O O O O Si O O O O Si O O Si Si Si O O O Si O O Si O O O O O O Si Si O O O O O Si Si Si Si O Hf O O Hf O O O Hf Hf O O O Hf O Hf O Hf O O Hf O O O O Hf O O O O O Hf Hf O O Hf Hf O O Hf Hf O Hf O O Hf O O O O O O O O Hf O Hf O Hf O O O O O O Hf O O O Hf Hf Hf O O O O O Nb O O O Nb O B B Nb Nb Nb Nb O O O O O O O O O", "tags": "00111000011111000101011110011001010101110110101111110011011000000000001111222222211212111121222212111111212122222222212111122221112212121111211111111111111111111111111111", "positions_angstrom": [[10.264, 2.8, 5.738], [2.263, 7.018, 7.283], [1.332, 1.129, 15.472], [6.611, 0.558, 12.734], [4.809, 5.417, 13.065], [3.798, 2.827, 8.528], [10.419, 5.594, 7.778], [8.931, 3.667, 6.247], [3.517, 6.931, 6.28], [5.654, 6.663, 13.661], [4.247, 1.193, 10.39], [3.423, 2.597, 10.128], [7.746, 4.426, 12.208], [4.182, 8.983, 10.236], [2.628, 7.058, 8.863], [5.298, 7.05, 8.104], [6.586, 6.3, 8.696], [7.235, 10.091, 13.886], [7.691, 7.498, 8.761], [8.839, 6.457, 10.889], [1.378, 5.684, 7.1], [8.296, 9.955, 15.139], [0.409, 8.506, 15.227], [9.609, 2.407, 10.319], [0.473, 0.259, 11.196], [4.754, 1.205, 6.586], [3.985, 2.627, 6.923], [6.233, 10.327, 11.324], [6.517, 1.597, 16.6], [5.816, 10.239, 8.557], [1.142, 0.468, 6.369], [4.866, 8.073, 13.889], [9.658, 3.0, 8.808], [0.541, 8.791, 16.796], [2.437, 2.69, 6.375], [8.808, 3.329, 14.444], [10.167, 6.987, 8.555], [7.462, 5.855, 11.499], [3.8, 3.89, 11.098], [3.72, 0.081, 15.217], [7.506, 3.908, 5.461], [1.674, 8.443, 10.841], [5.116, 10.319, 10.111], [3.308, 9.922, 7.679], [0.234, 2.228, 12.726], [5.055, 7.336, 6.516], [0.583, 9.481, 10.248], [9.063, 7.464, 9.631], [6.455, 5.707, 10.214], [7.668, 1.79, 12.506], [9.58, 8.87, 10.195], [3.526, 5.234, 12.059], [1.452, 8.335, 6.775], [1.031, 9.946, 8.775], [3.051, 7.797, 10.254], [1.849, 2.382, 10.52], [5.306, 8.948, 6.293], [3.575, 6.581, 11.155], [6.88, 6.878, 12.617], [5.923, 6.235, 5.651], [10.247, 4.506, 8.961], [1.723, 9.815, 7.353], [6.281, 4.722, 6.222], [6.855, 5.044, 7.711], [4.933, 3.802, 6.294], [8.547, 2.899, 7.63], [9.44, 5.187, 6.557], [0.447, 2.175, 8.223], [0.943, 2.064, 6.654], [4.836, 10.209, 7.251], [0.439, 1.861, 11.147], [7.662, 3.225, 13.272], [4.043, 5.266, 20.817], [0.537, 8.927, 18.795], [0.582, 6.368, 24.476], [0.576, 8.81, 24.537], [9.331, 2.422, 24.115], [2.327, 6.417, 22.517], [4.077, 6.367, 24.474], [2.328, 1.17, 22.533], [2.327, 7.663, 24.106], [3.973, 4.037, 19.073], [6.285, 3.273, 14.17], [9.328, 9.142, 22.724], [2.478, 2.846, 17.561], [5.83, 2.422, 24.115], [4.076, 0.011, 20.782], [5.931, 0.978, 20.42], [4.16, 8.649, 16.958], [2.24, 6.546, 20.405], [5.825, 6.421, 22.516], [5.889, 4.94, 19.125], [0.581, 5.004, 22.999], [2.328, 3.888, 22.718], [7.579, 8.81, 24.539], [0.579, 3.566, 24.534], [7.605, 10.475, 20.92], [9.328, 7.666, 24.107], [8.557, 2.176, 18.352], [4.346, 7.783, 20.246], [7.551, 7.736, 20.332], [4.142, 2.689, 14.939], [0.541, 2.363, 19.702], [9.419, 6.481, 20.341], [4.078, 10.256, 23.015], [5.844, 2.357, 18.756], [9.331, 6.418, 22.52], [0.688, 3.951, 18.191], [7.58, 10.258, 23.017], [5.83, 3.892, 22.72], [7.58, 1.124, 24.492], [2.329, 2.419, 24.115], [0.578, 10.256, 23.016], [9.332, 3.888, 22.716], [7.582, 5.004, 22.997], [0.582, 1.122, 24.492], [4.077, 8.808, 24.535], [9.309, 1.129, 20.322], [4.08, 1.122, 24.491], [3.084, 6.697, 15.369], [0.276, 6.928, 14.741], [6.218, 6.241, 15.148], [0.503, 0.048, 20.919], [5.83, 9.146, 22.728], [7.582, 3.567, 24.53], [5.829, 1.174, 22.533], [5.828, 7.664, 24.106], [9.296, 10.175, 18.901], [7.729, 8.845, 18.494], [9.388, 7.596, 18.587], [4.078, 5.004, 22.998], [2.328, 9.142, 22.724], [7.665, 5.226, 20.882], [9.33, 1.168, 22.534], [0.513, 7.787, 20.536], [7.577, 6.369, 24.47], [7.616, 2.433, 20.682], [2.16, 1.235, 20.371], [0.591, 5.332, 20.931], [1.828, 8.933, 14.54], [4.078, 3.565, 24.531], [7.622, 3.855, 19.335], [3.908, 9.236, 18.9], [5.92, 6.595, 20.419], [7.736, 9.296, 16.493], [2.186, 10.41, 18.845], [9.619, 9.218, 14.56], [3.681, 2.532, 20.265], [5.965, 9.962, 18.981], [8.271, 2.5, 16.555], [5.26, 1.284, 13.339], [9.42, 4.782, 18.975], [2.321, 7.86, 18.831], [1.653, 5.674, 14.94], [8.876, 0.994, 15.454], [5.231, 2.396, 14.128], [5.599, 1.613, 17.592], [6.066, 5.658, 16.934], [3.076, 1.68, 16.113], [0.19, 2.394, 14.623], [3.608, 8.706, 15.2], [1.083, 5.214, 16.665], [7.408, 4.23, 17.056], [2.232, 5.282, 13.017], [1.451, 3.635, 14.719], [4.473, 4.842, 17.092], [2.238, 5.021, 19.022], [10.168, 2.996, 16.575], [6.394, 7.149, 18.028], [4.352, 1.048, 17.493]]}, "structure_after_r2SCAN": {"cell_angstrom": [10.5, 10.5, 30.0], "elements": "O Si O Si O O Si Si O Si O Si O O O O Si O O O O Si Si O O O Si O O O O O Si O O O O Si O O O O Si O O Si Si Si O O O Si O O Si O O O O O O Si Si O O O O O Si Si Si Si O Hf O O Hf O O O Hf Hf O O O Hf O Hf O Hf O O Hf O O O O Hf O O O O O Hf Hf O O Hf Hf O O Hf Hf O Hf O O Hf O O O O O O O O Hf O Hf O Hf O O O O O O Hf O O O Hf Hf Hf O O O O O Nb O O O Nb O B B Nb Nb Nb Nb O O O O O O O O O", "tags": "00111000011111000101011110011001010101110110101111110011011000000000001111222222211212111121222212111111212122222222212111122221112212121111211111111111111111111111111111", "positions_angstrom": [[10.264, 2.8, 5.738], [2.263, 7.018, 7.283], [1.2, 0.772, 15.281], [6.65, 0.443, 12.572], [4.828, 5.323, 12.922], [3.798, 2.827, 8.528], [10.419, 5.594, 7.778], [8.931, 3.667, 6.247], [3.517, 6.931, 6.28], [5.63, 6.614, 13.463], [4.196, 1.08, 10.341], [3.434, 2.508, 10.09], [7.84, 4.315, 12.036], [4.185, 8.882, 10.232], [2.628, 7.058, 8.863], [5.298, 7.05, 8.104], [6.586, 6.3, 8.696], [7.192, 9.91, 13.682], [7.691, 7.498, 8.761], [8.89, 6.41, 10.835], [1.378, 5.684, 7.1], [8.281, 9.728, 14.885], [0.34, 8.193, 14.813], [9.605, 2.378, 10.295], [0.48, 0.25, 11.195], [4.754, 1.205, 6.586], [3.985, 2.627, 6.923], [6.272, 10.214, 11.182], [6.508, 1.337, 16.145], [5.816, 10.239, 8.557], [1.142, 0.468, 6.369], [4.785, 7.999, 13.528], [9.658, 3.0, 8.808], [0.502, 8.459, 16.381], [2.437, 2.69, 6.375], [8.848, 3.181, 14.27], [10.167, 6.987, 8.555], [7.527, 5.78, 11.426], [3.904, 3.774, 11.013], [3.527, 0.015, 14.721], [7.506, 3.908, 5.461], [1.656, 8.425, 10.841], [5.09, 10.232, 10.069], [3.308, 9.922, 7.679], [0.262, 2.287, 12.641], [5.055, 7.336, 6.516], [0.579, 9.472, 10.245], [9.066, 7.467, 9.621], [6.464, 5.675, 10.188], [7.741, 1.648, 12.342], [9.574, 8.871, 10.189], [3.537, 5.07, 11.961], [1.452, 8.335, 6.775], [1.031, 9.946, 8.775], [3.018, 7.74, 10.275], [1.857, 2.356, 10.468], [5.306, 8.948, 6.293], [3.442, 6.471, 11.151], [6.943, 6.789, 12.539], [5.923, 6.235, 5.651], [10.247, 4.506, 8.961], [1.723, 9.815, 7.353], [6.281, 4.722, 6.222], [6.855, 5.044, 7.711], [4.933, 3.802, 6.294], [8.547, 2.899, 7.63], [9.44, 5.187, 6.557], [0.447, 2.175, 8.223], [0.943, 2.064, 6.654], [4.836, 10.209, 7.251], [0.452, 1.849, 11.098], [7.731, 3.098, 13.068], [3.992, 4.935, 20.374], [0.46, 8.65, 18.362], [0.497, 6.035, 23.986], [0.492, 8.476, 24.047], [9.246, 2.088, 23.624], [2.242, 6.084, 22.027], [3.992, 6.033, 23.984], [2.244, 0.836, 22.043], [2.243, 7.33, 23.616], [3.923, 3.696, 18.652], [6.359, 3.18, 13.96], [9.243, 8.809, 22.234], [2.406, 2.548, 17.395], [5.746, 2.088, 23.625], [3.96, -0.327, 20.325], [5.789, 0.747, 19.946], [4.043, 8.571, 16.505], [2.212, 6.288, 19.939], [5.74, 6.088, 22.026], [5.799, 4.661, 18.686], [0.496, 4.671, 22.509], [2.244, 3.554, 22.228], [7.494, 8.476, 24.049], [0.494, 3.233, 24.043], [7.512, 10.156, 20.363], [9.243, 7.332, 23.617], [8.488, 1.922, 17.954], [4.201, 7.465, 19.856], [7.476, 7.456, 19.981], [4.235, 2.58, 14.736], [0.45, 2.108, 19.363], [9.32, 6.208, 19.883], [3.994, 9.923, 22.525], [5.799, 2.133, 18.272], [9.246, 6.084, 22.03], [0.606, 3.76, 18.004], [7.495, 9.924, 22.527], [5.745, 3.559, 22.23], [7.495, 0.791, 24.002], [2.244, 2.086, 23.625], [0.494, 9.923, 22.526], [9.248, 3.554, 22.226], [7.497, 4.67, 22.506], [0.497, 0.789, 24.002], [3.992, 8.475, 24.045], [9.235, 0.865, 19.873], [3.995, 0.789, 24.0], [2.981, 6.59, 15.058], [0.283, 6.608, 14.35], [6.153, 6.247, 14.962], [0.454, -0.258, 20.426], [5.745, 8.813, 22.238], [7.497, 3.233, 24.04], [5.744, 0.84, 22.043], [5.743, 7.331, 23.616], [9.275, 9.95, 18.443], [7.643, 8.69, 18.242], [9.264, 7.38, 18.19], [3.994, 4.67, 22.508], [2.243, 8.809, 22.234], [7.557, 4.941, 20.425], [9.245, 0.835, 22.044], [0.455, 7.462, 20.079], [7.492, 6.036, 23.98], [7.503, 2.14, 20.266], [2.105, 0.957, 19.894], [0.513, 4.969, 20.37], [1.697, 8.73, 14.081], [3.993, 3.232, 24.041], [7.512, 3.566, 18.917], [3.807, 8.947, 18.49], [5.829, 6.323, 19.958], [7.702, 9.092, 16.233], [2.124, 10.147, 18.376], [9.507, 8.897, 14.233], [3.764, 2.162, 19.884], [5.807, 9.758, 18.518], [8.191, 2.324, 16.16], [5.317, 1.202, 13.131], [9.266, 4.552, 18.529], [2.249, 7.588, 18.365], [1.677, 5.405, 14.733], [8.906, 0.768, 15.14], [5.296, 2.299, 13.933], [5.553, 1.395, 17.104], [5.946, 5.459, 16.638], [2.948, 1.597, 15.731], [0.213, 2.144, 14.532], [3.474, 8.647, 14.77], [0.996, 4.969, 16.401], [7.301, 4.011, 16.668], [2.239, 4.87, 12.884], [1.743, 3.153, 14.768], [4.355, 4.634, 16.685], [2.258, 4.781, 18.594], [10.134, 2.795, 16.336], [6.202, 6.955, 17.776], [4.3, 0.903, 16.97]]}, "run_times": ["melt and quench of 2 cells with the learned potential PET-MAD, 64 runs (170 atoms): 2,084 to 5,626 s each on 4 vCPUs (AMD EPYC, Intel Xeon).", "r²SCAN relaxation, 126 runs (170 atoms): 123 to 1,141 s each on 16 vCPUs (AMD EPYC, Intel Xeon).", "HSE06 single point, 4 runs (170 atoms): 560 to 1,243 s each on 16 vCPUs (Intel Xeon)."]}